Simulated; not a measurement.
{"formula": "TmWO4Cl", "space_group": "P-1", "property": "band gap under pressure", "method": {"name": "r²SCAN, from cells of slightly less and more volume with the shape and atoms relaxed, at 0 K", "program": "our DFT code", "known_error": "In our tests of r²SCAN on nine mostly stiff crystals without moments, the gap's dE/d ln V was on average 1.0 eV from the measured one and its dE/dP 7 meV per GPa, though a soft crystal's error per GPa can be many times that; none of those tests used our PAW files with 4f in the core."}, "notes": ["With 4f held in the core, the band edges are those of the other electrons, and the real crystal may have a 4f level between them.", "The slopes leave out spin–orbit coupling, which can change them.", "The remaining notes are on the crystal's structure and ground state.", "Tm is calculated as trivalent, with its 4f electrons held in the core, so their moment and levels are left out. Its PAW file is pslibrary's, regenerated with an added f projector that was set by agreement with VASP.", "Tm's empty 4f level may really lie below the conduction band, and narrow the gap.", "The gap in r²SCAN is usually too narrow, unless a real 4f level lies inside it.", "The ground state's values with spin–orbit coupling are our DFT code's without it, plus the changes that VASP finds in r²SCAN, since our DFT code can't add it with our PAW files that hold 4f electrons in the core."], "caution": "Some of these results are doubtful; see the notes after them.", "structure": {"cell": {"a": 5.904, "b": 6.513, "c": 6.859, "alpha": 73.71, "beta": 76.99, "gamma": 70.55}, "sites": [["Tm", "2i", 0.2419, 0.2024, 0.3687], ["W", "2i", 0.3817, 0.3553, 0.7646], ["O", "2i", 0.092, 0.5194, 0.6991], ["O", "2i", 0.3581, 0.2526, 0.0321], ["O", "2i", 0.4195, 0.4752, 0.3108], ["O", "2i", 0.4759, 0.1288, 0.631], ["Cl", "2i", -0.0005, 0.031, 0.7303]], "relaxed_in": "r²SCAN", "starting_structure": "a calculated one from the Materials Project"}, "values": {"gap_slope_with_pressure_meV_per_GPa": null, "gap_slope_with_log_volume_eV": null, "least_direct_gap_slope_with_log_volume_eV": -1.05, "hydrostatic_bulk_modulus_GPa": 69.5}, "ground_state": {"method": "r²SCAN", "program": "our DFT code", "energy_above_hull_meV_per_atom": 0, "band_gap_eV": 3.84, "band_gap_with_spin_orbit_eV": 3.79, "magnetic_order_without_4f_moments": "none"}, "notes_on_the_results": {"notes": ["With 2% less and more volume (steps of 0.02 in ln V), and the shape and atoms relaxed, the pressure changes by +1.37 and −1.41 GPa, which is a bulk modulus of 69.5 GPa. Each 1% of volume changes a by 0.45%, b by −0.05% and c by 0.48%, and the angles too.", "The r²SCAN gap changes by +33 meV when squeezed and by −23 meV when stretched. Those make no single slope. The squeezed side alone gives a dE/d ln V of −1.67 eV and the stretched side −1.15, and neither counts as a result.", "The least direct gap changes by +21 meV when squeezed and by −22 meV when stretched, so its dE/d ln V is −1.05 eV and its dE/dP is 15.2 meV per GPa."]}, "run_times": {"this_property": ["Our DFT code, r²SCAN relaxation in a fixed cell, 11 runs (14 atoms, 192 k-points): from 23 s (4 steps) to 41 s (6 steps) on 16 vCPUs (AMD EPYC), summing to 5.9 min.", "Our DFT code, r²SCAN single point with band energies, 3 runs (14 atoms, 48 k-points, bands at 70 k-points): 8 to 10 s each on 16 vCPUs (AMD EPYC), summing to 26 s.", "Together these used 1.7 vCPU-hours."]}}